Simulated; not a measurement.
{"formula": "Tl4Cd3F10", "space_group": "I4/mmm", "property": "electric field gradients and quadrupole couplings", "method": {"name": "r²SCAN", "program": "dft", "known_error": "In our tests on 74 crystals, 83 quadrupole couplings of various elements lay typically 10% from the measured ones, and within 25% four times in five, though small ones can be far off."}, "notes": ["The gradients are for atoms at rest. Vzz is the tensor's principal value of largest size. A site's number counts its element's sites in the structure's order.", "Spin–orbit coupling is left out, which can move the gradients at and beside Tl. In our tests it moved some heavy elements' by next to nothing, and Bi's in Bi₂Se₃ by over half.", "We haven't compared a gradient at Tl1 and Tl2 with measurement, so the known error doesn't cover it.", "The remaining notes are on the crystal's structure and ground state.", "Without spin–orbit coupling, the gap in r²SCAN of a halide of Tl or Pb is typically about 10% too narrow.", "With spin–orbit coupling a gap in r²SCAN is usually too narrow, so it needn't be nearer the real one than the gap without."], "structure": {"cell": {"a": 4.41, "c": 31.188}, "sites": [["Tl", "4e", 0, 0, 0.2957], ["Tl", "4e", 0, 0, 0.4304], ["Cd", "2a", 0, 0, 0], ["Cd", "4e", 0, 0, 0.1418], ["F", "4c", 0, 0.5, 0], ["F", "4e", 0, 0, 0.0707], ["F", "4e", 0, 0, 0.2126], ["F", "8g", 0, 0.5, 0.1395]], "relaxed_in": "r²SCAN", "starting_structure": "a calculated one from the Alexandria database"}, "values": {"sites": {"Tl1": {"Vzz_1e21_V_per_m2": -9.95, "asymmetry": 0.0}, "Tl2": {"Vzz_1e21_V_per_m2": 0.22, "asymmetry": 0.0}, "Cd1": {"Vzz_1e21_V_per_m2": -0.24, "asymmetry": 0.0, "Vzz_axis": "along c (towards a neighbouring F)"}, "Cd2": {"Vzz_1e21_V_per_m2": -0.92, "asymmetry": 0.0, "Vzz_axis": "along c (towards a neighbouring F)"}, "F1": {"Vzz_1e21_V_per_m2": 7.17, "asymmetry": 0.02}, "F2": {"Vzz_1e21_V_per_m2": 7.25, "asymmetry": 0.0}, "F3": {"Vzz_1e21_V_per_m2": 4.66, "asymmetry": 0.0}, "F4": {"Vzz_1e21_V_per_m2": 7.09, "asymmetry": 0.03}}}, "ground_state": {"method": "r²SCAN", "program": "dft", "energy_above_hull_meV_per_atom": 15, "magnetic_order": "none"}, "run_times": {"this_property": ["r²SCAN single point with electric field gradients (17 atoms, 144 k-points): 20 s on 4 vCPUs (Intel Xeon)."]}}